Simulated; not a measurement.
{"formula": "Cu3SbSe3", "space_group": "Pnma", "property": "the gap, split-off energies, and Rashba and valley splittings of an insulator", "method": {"name": "a study of the band edges with spin–orbit coupling, starting from the crystal as relaxed in r²SCAN", "program": "dft", "settings": {"functional": "r2SCAN"}, "run_in": "r²SCAN with spin–orbit coupling", "as_run": ["The DFT code calculated the crystal again in r²SCAN with spin–orbit coupling, self-consistently and with no atom moved."], "in_general": "The DFT code finds the band edges self-consistently with spin–orbit coupling, on the ground state's structure. A Rashba or other linear coefficient is half the slope at which the spins' branches part, from where time reversal joins them. In r²SCAN, split-off energies lie typically 5% under the measurements in Carrier and Wei (arXiv:cond-mat/0403409). One giant Rashba splitting matches Sakano's photoemission (arXiv:1205.3005). The gaps are too narrow. The DFT code gives the levels and spins. Our own scripts take their differences and slopes, and take the crystal field out of a split-off energy by Hopfield's model."}, "notes": ["The DFT code calculated the crystal again in r²SCAN with spin–orbit coupling, self-consistently and with no atom moved.", "The crystal has an inversion, which with time reversal keeps every level twofold, so no band's spins are split."], "values": {"band_gap_with_spin–orbit_coupling_in_r²SCAN_in_eV": 0.7, "split-off_energy_of_the_valence_edge_in_r²SCAN_in_eV": null, "spin_splitting_at_the_valence_edge_in_r²SCAN_in_meV": 0, "linear_coefficient_of_the_valence_edge's_spin_splitting_in_r²SCAN_in_eV_Å": 0, "share_of_Rashba's_pattern_in_the_valence_edge's_spins_in_r²SCAN_in_%": 0, "share_of_the_valence_edge's_spins_on_one_axis_in_r²SCAN_in_%": null, "overall_share_of_the_valence_edge's_spins_on_one_axis_in_r²SCAN_in_%": null, "split-off_energy_of_the_conduction_edge_in_r²SCAN_in_eV": null, "spin_splitting_at_the_conduction_edge_in_r²SCAN_in_meV": 0, "linear_coefficient_of_the_conduction_edge's_spin_splitting_in_r²SCAN_in_eV_Å": 0, "share_of_Rashba's_pattern_in_the_conduction_edge's_spins_in_r²SCAN_in_%": 0, "share_of_the_conduction_edge's_spins_on_one_axis_in_r²SCAN_in_%": null, "overall_share_of_the_conduction_edge's_spins_on_one_axis_in_r²SCAN_in_%": null, "valley_splitting_of_the_valence_edge_in_r²SCAN_in_meV": 0}, "structure": {"cell": {"a": 8.017, "b": 10.604, "c": 6.829}, "sites": [["Cu", "4c", 0.209, 0.25, 0.0532], ["Cu", "8d", 0.1034, 0.0508, 0.2269], ["Sb", "4c", 0.2472, 0.25, 0.6165], ["Se", "4c", 0.0089, 0.25, 0.3555], ["Se", "8d", 0.1576, 0.0598, 0.8449]], "relaxed_in": "r²SCAN", "starting_structure": "a measured one from the Crystallography Open Database"}, "notes_on_the_results": {"notes": ["Band gap with the coupling: 0.70 eV, indirect, from Γ to a point near k = (0, 0.5, 0.46), against 0.73 eV without it. Here k is in the reciprocal axes of the conventional cell.", "Without the coupling, neither edge is a threefold level that lies clear of the other bands, so no split-off energy is given."]}, "run_times": {"this_calculation": ["r²SCAN+SOC single point with band energies (28 atoms, 24 k-points, with a search for the band edges over many further k-points): 72 s on 16 vCPUs (AMD EPYC)."]}}